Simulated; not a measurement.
{"formula": "Hf5NbRu4", "space_group": "P4/mmm", "property": "electric field gradients and quadrupole couplings", "method": {"name": "r²SCAN", "program": "dft", "known_error": "In our tests on 74 crystals, 83 quadrupole couplings of various elements lay typically 10% from the measured ones, and within 25% four times in five, though small ones can be far off."}, "notes": ["The gradients are for atoms at rest. Vzz is the tensor's principal value of largest size. A coupling is the size of eQVzz/h, for the isotope's tabulated quadrupole moment Q (Stone, IAEA, INDC(NDS)-0833, 2021). A site's number counts its element's sites in the structure's order.", "Spin–orbit coupling is left out, which can move the gradients at and beside Hf. In our tests it moved some heavy elements' by next to nothing, and Bi's in Bi₂Se₃ by over half."], "caution": "Some of these results are doubtful; see the notes after them.", "values": {"sites": {"Hf1": {"Vzz_1e21_V_per_m2": null}, "Hf2": {"Vzz_1e21_V_per_m2": null}, "Hf3": {"Vzz_1e21_V_per_m2": 1.07, "asymmetry": 0.0, "isotope": "177Hf", "quadrupole_coupling_size_MHz": 87.4, "highest_NQR_line_MHz": 18.7}, "Nb": {"Vzz_1e21_V_per_m2": 4.41, "asymmetry": 0.0, "Vzz_axis": "along c", "isotope": "93Nb", "quadrupole_coupling_size_MHz": 34.1, "highest_NQR_line_MHz": 5.69}, "Ru1": {"Vzz_1e21_V_per_m2": -0.49, "asymmetry": 0.0, "isotope": "101Ru", "quadrupole_coupling_size_MHz": 5.5, "highest_NQR_line_MHz": 1.65}, "Ru2": {"Vzz_1e21_V_per_m2": -1.15, "asymmetry": 0.0, "isotope": "101Ru", "quadrupole_coupling_size_MHz": 12.8, "highest_NQR_line_MHz": 3.84}}}, "structure": {"cell": {"a": 3.232, "c": 16.715}, "sites": [["Hf", "1a", 0, 0, 0], ["Hf", "2g", 0, 0, 0.1938], ["Hf", "2g", 0, 0, 0.3867], ["Nb", "1d", 0.5, 0.5, 0.5], ["Ru", "2h", 0.5, 0.5, 0.0965], ["Ru", "2h", 0.5, 0.5, 0.2894]], "relaxed_in": "r²SCAN", "starting_structure": "a calculated one from the Alexandria database"}, "ground_state": {"method": "r²SCAN", "program": "dft", "energy_above_hull_meV_per_atom": 21, "magnetic_order": "none"}, "notes_on_the_results": {"notes": ["In 10²¹ V/m², Vzz comes out as −0.32 (asymmetry 0.00) at Hf1 and +0.27 (asymmetry 0.00) at Hf2. That isn't given as a value, since it changes much with the k-points.", "By Löwdin's projections, Nb's d orbitals hold 4.44 electrons, and dxy + dx²−y² − (dxz + dyz)/2 − dz² is −0.06, with z along the axis of Vzz. These counts move charge from anions to cations, so they compare only between sites with like neighbours, and to about 0.03 electron. A positive imbalance makes Vzz more positive, but uneven p orbitals, which aren't counted, often outweigh it.", "At Hf3, Ru1 and Ru2, a coarser mesh of k-points may change the gradient by up to a quarter, or by 0.04 × 10²¹ V/m² where it is small."]}, "run_times": {"this_property": ["r²SCAN single point with electric field gradients, 2 runs (10 atoms): 17 s (1,176 k-points) and 26 s (2,352 k-points) on 16 vCPUs (AMD EPYC).", "r²SCAN single point (10 atoms, 484 k-points): 34 s on 4 vCPUs (AMD EPYC).", "Together these used 14 vCPU-minutes."]}}